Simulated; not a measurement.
{"formula": "Ba2NdCu2NbO8", "space_group": "P4/mmm", "property": "magnetic ordering temperature, exchange couplings and magnons", "method": {"name": "r²SCAN linear response, with a classical Monte Carlo", "program": "Our DFT code and UppASD 6.0.2"}, "notes": ["The spins are turned slightly, with all the electrons free to relax, and the energy is mapped on E = −Σ J e·e over pairs of unit vectors, so a positive J favours parallel spins.", "The magnons are from linear spin-wave theory without anisotropy.", "The response leaves out the U with which the crystal was relaxed.", "The Curie–Weiss temperature is much rougher than an ordering temperature, and can have the wrong sign where couplings compete.", "A coupling's neighbours are the number of such pairs that an atom of its first site has, on average.", "With the same couplings, quantum spins S would have mean-field and Curie–Weiss temperatures (S + 1)/S times as large as these classical ones.", "The remaining notes are on the crystal's structure and ground state.", "Nd is calculated as trivalent, with its 4f electrons held in the core, so their moment and levels are left out. Its PAW file is pslibrary's, regenerated with an added f projector that was set by agreement with VASP.", "In our tests on ten oxides and oxychlorides of divalent Cu, the gap in r²SCAN with a U missed measured ones by 0.4 eV on average, and was from 1.0 too narrow to 0.4 too wide.", "r²SCAN+U can choose the wrong magnetic order, or give one to a crystal that really has none."], "caution": "Some of these results are doubtful; see the notes after them.", "values": {"neel_temperature_without_4f_moments_K": 217, "mean_field_temperature_without_4f_moments_K": 374, "curie_weiss_temperature_without_4f_moments_K": -310, "model_keeps_the_order": true, "magnon_bandwidth_meV": 385, "fastest_magnon_speed_km_per_s": 130, "slowest_magnon_speed_km_per_s": 12, "mean_spins_with_what_they_induce_μB": {"Cu": 0.66}, "chief_couplings": [{"pair": "Cu–Cu", "distance_Å": 3.42, "neighbours": 1, "spins": "opposed", "J_meV": -2.3}, {"pair": "Cu–Cu", "distance_Å": 3.97, "neighbours": 4, "spins": "opposed", "J_meV": -19.3}, {"pair": "Cu–Cu", "distance_Å": 5.24, "neighbours": 4, "spins": "parallel", "J_meV": 0.6}, {"pair": "Cu–Cu", "distance_Å": 5.61, "neighbours": 4, "spins": "parallel", "J_meV": 4.7}, {"pair": "Cu–Cu", "distance_Å": 7.94, "neighbours": 4, "spins": "parallel", "J_meV": -3.8}, {"pair": "Cu–Cu", "distance_Å": 8.87, "neighbours": 8, "spins": "opposed", "J_meV": -1.1}, {"pair": "Cu–Cu", "distance_Å": 9.43, "neighbours": 4, "spins": "parallel", "J_meV": 0.02}, {"pair": "Cu–Cu", "distance_Å": 11.22, "neighbours": 4, "spins": "parallel", "J_meV": 1.2}]}, "structure": {"cell": {"a": 3.968, "c": 11.973}, "sites": [["Ba", "2g", 0, 0, 0.3047], ["Nd", "1a", 0, 0, 0], ["Cu", "2h", 0.5, 0.5, 0.1426], ["Nb", "1d", 0.5, 0.5, 0.5], ["O", "2e", 0, 0.5, 0.5], ["O", "2h", 0.5, 0.5, 0.3363], ["O", "4i", 0, 0.5, 0.1265]], "relaxed_in": "r²SCAN+U (U = 3 eV on Cu)", "starting_structure": "a calculated one from the Materials Project"}, "ground_state": {"method": "r²SCAN+U", "program": "our DFT code", "energy_above_hull_meV_per_atom": 0, "magnetic_order_without_4f_moments": "antiferromagnetic"}, "notes_on_the_results": {"notes": ["In this calculation it is an insulator. The 4f spins of Nd are left out, since those electrons are held in the core. So these results are for the other spins alone. In the real crystal the 4f spins couple to those, which can change the order, its temperature and its magnons, most where the other spins' own couplings are weak.", "All of one atom's couplings add up to: Cu +96.6 meV. In such a sum each counts as positive where it favours this order. The model fades them out between 7 and 14 Å, and each sum is of the faded ones, though the chief couplings are given whole. In the model, parallel spins lie 88 meV per spin above this order, with the structure held.", "In the model this order is stable against every small turn, so no spiral, canting or other order lies lower.", "In one direction its order has next to no stiffness, since its layers or chains are hardly coupled or since couplings cancel, and a lone layer or chain of such spins never quite orders. So the Monte Carlo's figure is only an estimate: the temperature at which the order spreads across the finite sample that was simulated, or across one of its layers. Whether and where the real crystal orders would depend on its anisotropy and on quantum fluctuations, which are left out.", "The response is on a k-mesh of 72 points, with a smearing of 0.05 eV.", "On Cu, r²SCAN's magnons are probably too high, as Sr₂CuO₂Cl₂'s are by nearly half."]}, "run_times": {"this_property": ["Our DFT code, r²SCAN single point (28 atoms, 75 k-points, spin-polarised, light settings): 22 s on 16 vCPUs (AMD EPYC).", "Our DFT code, r²SCAN single point with exchange couplings (28 atoms, 72 k-points, spin-polarised): 5.2 min on 16 vCPUs (Intel Xeon).", "UppASD, classical Heisenberg Monte Carlo temperature scan with the model's ground state and spin waves (4 spins and 224 couplings per cell, supercells of some thousands of spins): 10 min on 2 vCPUs (AMD EPYC).", "Together these used 1.8 vCPU-hours."]}}